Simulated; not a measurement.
{"series": "on amorphous InGaZnO₄ with 6.9 OH per nm²: first MCl₃ binds at O–H and loses Cl as HCl; and in this step the grafted group loses Cl as HCl to another O–H", "what_changes": "the central atom M", "about": "These values are gathered from the members' own records, and the series may have further members that aren't given here. A pair of members is compared in the methods that have both. The methods disagree on it if two put it in opposite orders, each by more than any stated margin, and it's otherwise too close to tell if one is within that margin. Signs are counted likewise. A percentage is null where the mean size is within the margin. Agreement between methods doesn't show that they're right.", "quantities": [{"quantity": "the largest rise on the whole way from the reactants to the products, any desorption included, in eV", "methods_and_checks": ["Plane-wave PAW DFT on slabs in the DFT code, with no zero-point terms. A learned potential proposed the structures, r²SCAN+rVV10 converged them, and any other method is a single point on those. This sort of step missed our check against measurements. Against 4 measured apparent activation energies, of silanes with silica's OH and of water with Al–CH₃, with zero-point terms added, r²SCAN+rVV10 was off by 0.27 eV on average (31% of their mean size), and too low in 2. On the same structures the error was 0.26 eV (30%) in HSE06-D3(BJ), 0.28 eV (33%) in rev-vdW-DF2, 0.48 eV (56%) in RPBE. Of 5 differences over 0.3 eV between those cases, r²SCAN+rVV10 had the right sign in 3, and was off by 0.45 eV (55%) on average. One reference was measured in supercritical CO₂, and one is our slope through two measured rates. No barrier of a metal precursor, or on a nitride, was checked. As a rough test of energies, one molecule's ligand exchanges in r²SCAN+rVV10 released this share of a whole cycle's measured heat, which includes the film's condensation: 72% for Al₂O₃. RPBE has no dispersion term, so can put a state that dispersion binds, as it does a large adsorbed molecule, far too high. The methods' agreement is therefore also counted without it."], "members": [{"member": "Al", "note": "Its own record lists a doubt. Its step draws two distant sites together, and its energies may be far lower at a closer pair. It lies at whichever site of one amorphous patch its own search chose, so a difference from another member can be that of their sites.", "r²SCAN+rVV10": 1.85, "HSE06-D3(BJ)": 1.81, "rev-vdW-DF2": 1.63, "RPBE": 1.27, "ωB97M-V": 1.85}, {"member": "B", "note": "No saddle was found. Its own record lists a doubt. Its path starts with a bond already parted, so its barrier may be only a later part's. It lies at whichever site of one amorphous patch its own search chose, so a difference from another member can be that of their sites.", "r²SCAN+rVV10": 1.51, "HSE06-D3(BJ)": 1.53, "rev-vdW-DF2": 1.26, "RPBE": 0.8, "ωB97M-V": 1.44}], "agreement": {"margin": 0.03, "all methods but RPBE": {"on_each_member's_sign": {"agree": 2, "disagree": 0}, "on_each_pair's_order": {"agree": 1, "disagree": 0}}, "all methods": {"on_each_member's_sign": {"agree": 2, "disagree": 0}, "on_each_pair's_order": {"agree": 1, "disagree": 0}}, "HSE06-D3(BJ) against r²SCAN+rVV10": {"on_each_member's_sign": {"agree": 2, "disagree": 0}, "on_each_pair's_order": {"agree": 1, "disagree": 0}, "mean_difference": -0.01, "mean_absolute_difference_as_percent_of_the_mean_size": 1.8, "mean_absolute_difference_in_changes_between_members_as_percent_of_their_mean_size": 17.6}, "rev-vdW-DF2 against r²SCAN+rVV10": {"on_each_member's_sign": {"agree": 2, "disagree": 0}, "on_each_pair's_order": {"agree": 1, "disagree": 0}, "mean_difference": -0.235, "mean_absolute_difference_as_percent_of_the_mean_size": 14.0, "mean_absolute_difference_in_changes_between_members_as_percent_of_their_mean_size": 8.8}, "ωB97M-V against r²SCAN+rVV10": {"on_each_member's_sign": {"agree": 2, "disagree": 0}, "on_each_pair's_order": {"agree": 1, "disagree": 0}, "mean_difference": -0.035, "mean_absolute_difference_as_percent_of_the_mean_size": 2.1, "mean_absolute_difference_in_changes_between_members_as_percent_of_their_mean_size": 20.6}, "RPBE against r²SCAN+rVV10": {"on_each_member's_sign": {"agree": 2, "disagree": 0}, "on_each_pair's_order": {"agree": 1, "disagree": 0}, "mean_difference": -0.645, "mean_absolute_difference_as_percent_of_the_mean_size": 38.4, "mean_absolute_difference_in_changes_between_members_as_percent_of_their_mean_size": 38.2}}}, {"quantity": "the reaction energy, in eV"}]}